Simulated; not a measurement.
{"formula": "K2CrO4", "space_group": "Pnma", "property": "orbital make-up of the electronic states", "method": {"name": "r²SCAN, with Löwdin's projections of the states", "program": "our DFT code", "known_error": "In our tests on 61 crystals, our DFT code and VASP agreed within 0.05 eV on a centre and 1 point on a share nine times in ten, but another choice of orbitals often changes a share by 10 to 60% of itself, and typically moves a centre by 0.1 eV, or by 0.3 for an early metal's d and 0.7 for a metal's p."}, "notes": ["Our DFT code projects the states on free atoms' orbitals, made orthogonal by Löwdin's method, and our own script averages over energy, so counts and shares are approximate.", "A shell's centre is the mean energy of the middle 80% of its filled states, over all its element's atoms, and its marks are the means around their 10% and 90% points. Its count includes its share of the bonds, so a formally empty shell has one too.", "What a shell has below the lowest energy that is counted, as in the 2s bands of N, O and F, is left out, so its count can be short.", "Energies are from the valence-band top, and states are counted down to −12 eV, or −17 for K 3p. A shell may have gaps between its marks, so its centre is a mean and needn't be a level. Weight in a distant band can pull a mark far out, and the centre too.", "The shares of the highest filled and the lowest empty state are means over any states that are degenerate with them. Those within 0.3 eV can differ, since a flatter band nearby can outweigh that state.", "The rest of the states lies in shells that aren't named, such as most elements' outer s, or in no orbital, as between the atoms. Most metals' empty p shells aren't projected on, so their neighbours' counts and shares take in part of that weight.", "The remaining notes are on the crystal's structure and ground state.", "In a chromate or an alkali metal's vanadate, the gap in r²SCAN can be too wide, as four were by 15 to 23% in our tests."], "values": {"filled_shells": {"K 3p": {"electrons_per_atom": 6.0, "centre_eV": -11.03, "lower_mark_eV": -11.4, "upper_mark_eV": -10.7}, "Cr 3d": {"electrons_per_atom": 3.9, "centre_eV": -3.29, "lower_mark_eV": -3.6, "upper_mark_eV": -3.1}, "O 2p": {"electrons_per_atom": 4.8, "centre_eV": -1.67, "lower_mark_eV": -3.4, "upper_mark_eV": -0.2}}, "shares_within_0.3_eV_of_the_valence_band_top_percent": {"O 2p": 99, "the rest": 1}, "shares_within_0.3_eV_of_the_conduction_band_bottom_percent": {"Cr 3d": 53, "O 2p": 40, "the rest": 7}, "shares_of_the_highest_filled_state_percent": {"O 2p": 99, "the rest": 1}, "shares_of_the_lowest_empty_state_percent": {"Cr 3d": 52, "O 2p": 37, "the rest": 11}}, "structure": {"cell": {"a": 7.633, "b": 5.856, "c": 10.348}, "sites": [["K", "4c", 0.0128, 0.25, 0.198], ["K", "4c", 0.3364, 0.25, 0.9153], ["Cr", "4c", 0.2712, 0.25, 0.5781], ["O", "4c", 0.2001, 0.25, 0.4279], ["O", "4c", 0.4855, 0.25, 0.5813], ["O", "8d", 0.1959, 0.0214, 0.651]], "relaxed_in": "r²SCAN", "starting_structure": "a measured one from the Crystallography Open Database"}, "ground_state": {"method": "r²SCAN", "program": "our DFT code", "energy_above_hull_meV_per_atom": 0, "magnetic_order": "none"}, "notes_on_the_results": {"notes": ["The highest energy at which K 3p holds most of the states is −10.61 eV, and the next band begins 6.90 eV above that."]}, "run_times": {"this_property": ["Our DFT code, r²SCAN single point with density of states (28 atoms, 60 k-points, 480-point k-mesh for the density of states): 55 s on 16 vCPUs (AMD EPYC)."]}}